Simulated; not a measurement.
{"formula": "Ta5Si3", "space_group": "I4/mcm", "property": "core-level binding energy in X-ray photoemission", "of": {"line": "Si 2p3/2"}, "method": {"name": "HSE06 without the valence electrons' spin–orbit coupling, with a core electron lifted to the Fermi level on one atom in a supercell of 48 atoms, and the valence electrons relaxed (ΔSCF)", "program": "dft", "known_error": "In our tests without moments, this calculation in HSE06 missed 25 measured lines of B to Ti by 0.45 eV on average, mostly on the low side."}, "notes": ["The sites of Si are numbered as the structure lists them, and a value without a site is the mean over its atoms.", "The energies are the calculation's own, with no measured line to set their scale. In the supercell, the DFT code's search for a lower state of the electrons was off. Satellites, vibrations and surfaces are left out.", "The remaining notes are on the crystal's structure and ground state.", "A real form can lie above another if it is made at high pressure or temperature. DFT can also misrank two forms, as r²SCAN puts rutile above anatase, and hcp Co above bcc."], "caution": "The crystal's structure or ground state is in some doubt; see the notes after the results.", "structure": {"cell": {"a": 9.957, "c": 5.094}, "sites": [["Ta", "4b", 0, 0.5, 0.25], ["Ta", "16k", 0.0751, 0.2198, 0], ["Si", "4a", 0, 0, 0.25], ["Si", "8h", 0.1653, 0.6653, 0]], "relaxed_in": "r²SCAN", "starting_structure": "a measured one from the Crystallography Open Database"}, "values": {"binding_energy_from_the_fermi_level_eV": 98.96, "binding_energy_from_the_fermi_level_by_site_eV": {"Si1": 99.1, "Si2": 98.89}, "counted_from": "the Fermi level"}, "ground_state": {"method": "r²SCAN", "program": "dft", "energy_above_hull_meV_per_atom": 53, "magnetic_order": "none"}, "notes_on_the_results": {"notes": ["The same calculation in plain r²SCAN gives a mean of 100.65 eV. Part of that difference is the core's own, and alike in all of the element's crystals.", "The remaining notes are on the crystal's structure and ground state.", "The crystal lies 53 meV per atom above another structure of this formula, a measured one (COD 1528331) in space group I4/mcm too but with its atoms arranged differently.", "Spin–orbit coupling takes the ground state's density of states at the Fermi level from 0.42 to 0.33 per eV per atom."]}, "run_times": {"this_property": ["HSE06 single point (16 atoms, 96 k-points): 2.2 min on 16 vCPUs (AMD EPYC).", "HSE06 ΔSCF core-level binding energy from a ground state and a spin-polarised core-hole run, 2 runs (48 atoms, 32 k-points): 20 to 54 min each on 32 vCPUs (AMD EPYC).", "r²SCAN single point (16 atoms, 96 k-points): 11 s on 4 vCPUs (AMD EPYC).", "r²SCAN ΔSCF core-level binding energy from a ground state and a spin-polarised core-hole run, 2 runs (48 atoms, 32 k-points): 99 s to 2.3 min each on 16 vCPUs (AMD EPYC).", "Together these used 42 vCPU-hours."]}}